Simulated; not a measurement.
{"formula": "Ca4TiN4", "space_group": "P-1", "property": "shifts of the vibrations at Γ with pressure", "method": {"name": "harmonic modes at Γ, from force constants by perturbation theory in r²SCAN, in cells with 2% less and more volume, with the shape and atoms relaxed", "program": "The DFT code, with our own scripts for the modes and their slopes", "known_error": "In our tests on 14 insulators without moments, half of 62 measured slopes, all under 10 cm⁻¹ per GPa, were met within 0.4, and nine in ten within 1.1."}, "notes": ["A Grüneisen parameter is −d ln ν/d ln V, and a slope is that times the frequency over the bulk modulus, both at zero pressure and 0 K.", "In our tests, two codes' Grüneisen parameters differed by up to 0.15 for lines above 170 cm⁻¹, and mostly by up to 0.4 for those from 90 to 150, and none under 90 was compared. For a line near 90 cm⁻¹ that pressure softens fast, they were −5.9 and −4.4.", "Polar modes are taken at their transverse frequencies.", "The cell's angles change too, so the axes' changes needn't add up to the volume's.", "The remaining notes are on the crystal's structure and ground state.", "The gap in r²SCAN is typically 20 to 30% too narrow, by our tests."], "values": {"highest_mode_slope_cm-1_per_GPa": 7.2, "highest_mode_gruneisen_parameter": 0.95, "least_gruneisen_parameter_of_modes_from_50_cm-1": 0.0, "modes": [{"frequency_cm-1": 87, "symmetry": "Ag", "allowed_in": "Raman", "gruneisen_parameter": 5.1, "slope_cm-1_per_GPa": 4.7, "kinetic_energy_and_motion": "Ca 85%"}, {"frequency_cm-1": 130, "symmetry": "Au", "allowed_in": "infrared", "gruneisen_parameter": 0.6, "slope_cm-1_per_GPa": 0.8, "kinetic_energy_and_motion": "Ca 92%"}, {"frequency_cm-1": 140, "symmetry": "Ag", "allowed_in": "Raman", "gruneisen_parameter": 0.1, "slope_cm-1_per_GPa": 0.1, "kinetic_energy_and_motion": "Ca 90%"}, {"frequency_cm-1": 147, "symmetry": "Au", "allowed_in": "infrared", "gruneisen_parameter": 2.1, "slope_cm-1_per_GPa": 3.2, "kinetic_energy_and_motion": "Ca 87%"}, {"frequency_cm-1": 156, "symmetry": "Au", "allowed_in": "infrared", "gruneisen_parameter": 1.1, "slope_cm-1_per_GPa": 1.9, "kinetic_energy_and_motion": "Ca 85%"}, {"frequency_cm-1": 167, "symmetry": "Ag", "allowed_in": "Raman", "gruneisen_parameter": 0.0, "slope_cm-1_per_GPa": 0.0, "kinetic_energy_and_motion": "Ca 67%, Ti 18%, N 15%"}, {"frequency_cm-1": 170, "symmetry": "Ag", "allowed_in": "Raman", "gruneisen_parameter": 0.44, "slope_cm-1_per_GPa": 0.8, "kinetic_energy_and_motion": "Ca 59%, Ti 25%, N 17%"}, {"frequency_cm-1": 181, "symmetry": "Ag", "allowed_in": "Raman", "gruneisen_parameter": 1.0, "slope_cm-1_per_GPa": 1.9, "kinetic_energy_and_motion": "Ca 93%"}, {"frequency_cm-1": 191, "symmetry": "Au", "allowed_in": "infrared", "gruneisen_parameter": 1.36, "slope_cm-1_per_GPa": 2.7, "kinetic_energy_and_motion": "Ca 92%"}, {"frequency_cm-1": 199, "symmetry": "Ag", "allowed_in": "Raman", "gruneisen_parameter": 0.59, "slope_cm-1_per_GPa": 1.2, "kinetic_energy_and_motion": "Ca 59%, Ti 22%, N 20%"}, {"frequency_cm-1": 204, "symmetry": "Au", "allowed_in": "infrared", "gruneisen_parameter": 0.11, "slope_cm-1_per_GPa": 0.2, "kinetic_energy_and_motion": "Ca 71%, N 28%"}, {"frequency_cm-1": 205, "symmetry": "Ag", "allowed_in": "Raman", "gruneisen_parameter": 1.16, "slope_cm-1_per_GPa": 2.5, "kinetic_energy_and_motion": "Ca 64%, Ti 22%"}, {"frequency_cm-1": 207, "symmetry": "Au", "allowed_in": "infrared", "gruneisen_parameter": 0.66, "slope_cm-1_per_GPa": 1.4, "kinetic_energy_and_motion": "Ca 73%, N 17%"}, {"frequency_cm-1": 215, "symmetry": "Ag", "allowed_in": "Raman", "gruneisen_parameter": 0.86, "slope_cm-1_per_GPa": 1.9, "kinetic_energy_and_motion": "Ca 85%"}, {"frequency_cm-1": 229, "symmetry": "Au", "allowed_in": "infrared", "gruneisen_parameter": 1.21, "slope_cm-1_per_GPa": 2.9, "kinetic_energy_and_motion": "Ca 65%, N 29%"}, {"frequency_cm-1": 235, "symmetry": "Ag", "allowed_in": "Raman", "gruneisen_parameter": 1.36, "slope_cm-1_per_GPa": 3.4, "kinetic_energy_and_motion": "Ca 82%, N 17%"}, {"frequency_cm-1": 240, "symmetry": "Ag", "allowed_in": "Raman", "gruneisen_parameter": 1.23, "slope_cm-1_per_GPa": 3.1, "kinetic_energy_and_motion": "Ca 92%"}, {"frequency_cm-1": 241, "symmetry": "Au", "allowed_in": "infrared", "gruneisen_parameter": 1.03, "slope_cm-1_per_GPa": 2.6, "kinetic_energy_and_motion": "Ca 83%"}, {"frequency_cm-1": 253, "symmetry": "Au", "allowed_in": "infrared", "gruneisen_parameter": 1.73, "slope_cm-1_per_GPa": 4.6, "kinetic_energy_and_motion": "Ca 52%, N 26%, Ti 22%"}, {"frequency_cm-1": 260, "symmetry": "Ag", "allowed_in": "Raman", "gruneisen_parameter": 1.08, "slope_cm-1_per_GPa": 3.0, "kinetic_energy_and_motion": "Ca 44%, N 30%, Ti 27%"}, {"frequency_cm-1": 265, "symmetry": "Au", "allowed_in": "infrared", "gruneisen_parameter": 1.22, "slope_cm-1_per_GPa": 3.4, "kinetic_energy_and_motion": "Ca 78%, N 17%"}, {"frequency_cm-1": 271, "symmetry": "Ag", "allowed_in": "Raman", "gruneisen_parameter": 1.03, "slope_cm-1_per_GPa": 2.9, "kinetic_energy_and_motion": "N 43%, Ca 42%"}, {"frequency_cm-1": 282, "symmetry": "Au", "allowed_in": "infrared", "gruneisen_parameter": 1.66, "slope_cm-1_per_GPa": 4.9, "kinetic_energy_and_motion": "Ca 50%, N 36%"}, {"frequency_cm-1": 291, "symmetry": "Ag", "allowed_in": "Raman", "gruneisen_parameter": 1.55, "slope_cm-1_per_GPa": 4.7, "kinetic_energy_and_motion": "Ca 68%, N 29%"}, {"frequency_cm-1": 292, "symmetry": "Ag", "allowed_in": "Raman", "gruneisen_parameter": 1.35, "slope_cm-1_per_GPa": 4.2, "kinetic_energy_and_motion": "Ca 53%, N 34%"}, {"frequency_cm-1": 297, "symmetry": "Au", "allowed_in": "infrared", "gruneisen_parameter": 1.48, "slope_cm-1_per_GPa": 4.6, "kinetic_energy_and_motion": "N 46%, Ca 44%"}, {"frequency_cm-1": 303, "symmetry": "Ag", "allowed_in": "Raman", "gruneisen_parameter": 1.67, "slope_cm-1_per_GPa": 5.3, "kinetic_energy_and_motion": "Ca 68%, N 28%"}, {"frequency_cm-1": 308, "symmetry": "Ag", "allowed_in": "Raman", "gruneisen_parameter": 1.08, "slope_cm-1_per_GPa": 3.5, "kinetic_energy_and_motion": "Ca 72%, N 27%"}, {"frequency_cm-1": 315, "symmetry": "Au", "allowed_in": "infrared", "gruneisen_parameter": 0.88, "slope_cm-1_per_GPa": 2.9, "kinetic_energy_and_motion": "N 54%, Ca 42%"}, {"frequency_cm-1": 326, "symmetry": "Au", "allowed_in": "infrared", "gruneisen_parameter": 1.53, "slope_cm-1_per_GPa": 5.2, "kinetic_energy_and_motion": "N 65%, Ca 29%"}, {"frequency_cm-1": 336, "symmetry": "Au", "allowed_in": "infrared", "gruneisen_parameter": 1.55, "slope_cm-1_per_GPa": 5.5, "kinetic_energy_and_motion": "N 54%, Ca 44%"}, {"frequency_cm-1": 337, "symmetry": "Ag", "allowed_in": "Raman", "gruneisen_parameter": 1.33, "slope_cm-1_per_GPa": 4.7, "kinetic_energy_and_motion": "N 58%, Ca 39%"}, {"frequency_cm-1": 358, "symmetry": "Ag", "allowed_in": "Raman", "gruneisen_parameter": 0.86, "slope_cm-1_per_GPa": 3.2, "kinetic_energy_and_motion": "N 65%, Ca 20%"}, {"frequency_cm-1": 381, "symmetry": "Au", "allowed_in": "infrared", "gruneisen_parameter": 0.76, "slope_cm-1_per_GPa": 3.0, "kinetic_energy_and_motion": "N 69%, Ti 20%; bends TiN₄ groups"}, {"frequency_cm-1": 392, "symmetry": "Ag", "allowed_in": "Raman", "gruneisen_parameter": 0.86, "slope_cm-1_per_GPa": 3.5, "kinetic_energy_and_motion": "N 93%; bends TiN₄ groups"}, {"frequency_cm-1": 399, "symmetry": "Au", "allowed_in": "infrared", "gruneisen_parameter": 0.58, "slope_cm-1_per_GPa": 2.4, "kinetic_energy_and_motion": "N 78%, Ti 18%; bends TiN₄ groups"}, {"frequency_cm-1": 406, "symmetry": "Au", "allowed_in": "infrared", "gruneisen_parameter": 0.89, "slope_cm-1_per_GPa": 3.8, "kinetic_energy_and_motion": "N 86%; bends TiN₄ groups"}, {"frequency_cm-1": 412, "symmetry": "Ag", "allowed_in": "Raman", "gruneisen_parameter": 0.87, "slope_cm-1_per_GPa": 3.8, "kinetic_energy_and_motion": "N 92%; bends TiN₄ groups"}, {"frequency_cm-1": 419, "symmetry": "Ag", "allowed_in": "Raman", "gruneisen_parameter": 1.03, "slope_cm-1_per_GPa": 4.5, "kinetic_energy_and_motion": "N 91%; bends TiN₄ groups"}, {"frequency_cm-1": 442, "symmetry": "Ag", "allowed_in": "Raman", "gruneisen_parameter": 0.89, "slope_cm-1_per_GPa": 4.1, "kinetic_energy_and_motion": "N 86%; bends TiN₄ groups"}, {"frequency_cm-1": 456, "symmetry": "Au", "allowed_in": "infrared", "gruneisen_parameter": 0.93, "slope_cm-1_per_GPa": 4.4, "kinetic_energy_and_motion": "N 84%; bends TiN₄ groups"}, {"frequency_cm-1": 462, "symmetry": "Ag", "allowed_in": "Raman", "gruneisen_parameter": 0.8, "slope_cm-1_per_GPa": 3.9, "kinetic_energy_and_motion": "N 92%; bends TiN₄ groups"}, {"frequency_cm-1": 478, "symmetry": "Au", "allowed_in": "infrared", "gruneisen_parameter": 0.93, "slope_cm-1_per_GPa": 4.6, "kinetic_energy_and_motion": "N 92%; bends TiN₄ groups"}, {"frequency_cm-1": 539, "symmetry": "Au", "allowed_in": "infrared", "gruneisen_parameter": 1.54, "slope_cm-1_per_GPa": 8.7, "kinetic_energy_and_motion": "N 66%, Ti 33%; stretches Ti–N antisymmetrically"}, {"frequency_cm-1": 546, "symmetry": "Ag", "allowed_in": "Raman", "gruneisen_parameter": 1.52, "slope_cm-1_per_GPa": 8.7, "kinetic_energy_and_motion": "N 70%, Ti 29%; stretches Ti–N antisymmetrically"}, {"frequency_cm-1": 562, "symmetry": "Au", "allowed_in": "infrared", "gruneisen_parameter": 1.47, "slope_cm-1_per_GPa": 8.7, "kinetic_energy_and_motion": "N 76%, Ti 23%; stretches Ti–N antisymmetrically"}, {"frequency_cm-1": 571, "symmetry": "Ag", "allowed_in": "Raman", "gruneisen_parameter": 1.25, "slope_cm-1_per_GPa": 7.5, "kinetic_energy_and_motion": "N 68%, Ti 30%; stretches Ti–N antisymmetrically"}, {"frequency_cm-1": 594, "symmetry": "Au", "allowed_in": "infrared", "gruneisen_parameter": 1.03, "slope_cm-1_per_GPa": 6.4, "kinetic_energy_and_motion": "N 70%, Ti 29%; stretches Ti–N antisymmetrically"}, {"frequency_cm-1": 670, "symmetry": "Ag", "allowed_in": "Raman", "gruneisen_parameter": 0.91, "slope_cm-1_per_GPa": 6.4, "kinetic_energy_and_motion": "N 75%, Ti 24%; stretches Ti–N antisymmetrically"}, {"frequency_cm-1": 708, "symmetry": "Ag", "allowed_in": "Raman", "gruneisen_parameter": 0.96, "slope_cm-1_per_GPa": 7.1, "kinetic_energy_and_motion": "N 99%; stretches Ti–N symmetrically"}, {"frequency_cm-1": 717, "symmetry": "Au", "allowed_in": "infrared", "gruneisen_parameter": 0.95, "slope_cm-1_per_GPa": 7.2, "kinetic_energy_and_motion": "N 97%; stretches Ti–N symmetrically"}], "bulk_modulus_GPa": 95, "percent_change_of_axes_for_1_percent_of_volume": {"a": 0.31, "b": 0.28, "c": 0.39}}, "structure": {"cell": {"a": 5.972, "b": 6.009, "c": 8.957, "alpha": 71.69, "beta": 79.55, "gamma": 67.97}, "sites": [["Ca", "2i", 0.2287, 0.4204, 0.3231], ["Ca", "2i", 0.2358, 0.9543, 0.1063], ["Ca", "2i", 0.2611, 0.7703, 0.5189], ["Ca", "2i", 0.2706, 0.5191, 0.9274], ["Ti", "2i", 0.284, 0.1523, 0.7435], ["N", "2i", 0.0294, 0.2916, 0.8898], ["N", "2i", 0.1186, 0.1674, 0.5718], ["N", "2i", 0.482, 0.3649, 0.696], ["N", "2i", 0.487, 0.824, 0.8639]], "relaxed_in": "r²SCAN", "starting_structure": "a measured one from the Crystallography Open Database"}, "ground_state": {"method": "r²SCAN", "program": "dft", "energy_above_hull_meV_per_atom": 0, "magnetic_order": "none"}, "notes_on_the_results": {"notes": ["A separate calculation of its harmonic spectrum, by frozen waves, found no imaginary mode at its own wavevectors."]}, "run_times": {"this_property": ["r²SCAN relaxation in a fixed cell, 9 runs (18 atoms, 144 k-points): from 19 s (3 steps) to 37 s (5 steps) on 16 vCPUs (AMD EPYC), summing to 4.4 min.", "r²SCAN DFPT Γ-point phonons with their ground state, 3 runs (18 atoms, 60 k-points): 69 to 76 s each on 16 vCPUs (Intel Xeon), summing to 3.6 min.", "Together these used 2.1 vCPU-hours."]}}